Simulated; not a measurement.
{"material": "amorphous SiO₂/largely crystalline HfO₂ with an oxide layer of 75% Ce and 25% Sc", "family": "dipole layers between amorphous silica and largely crystalline hafnia", "design": {"dopant": "Ce", "codopant": "Sc", "share": 25}, "added_cations_1e14_per_cm2": {"Ce": 5.44, "Sc": 1.81}, "method": "Learned potentials made this structure. NEP89 quenched the two films, and PET-MAD relaxed them, and then, with every mass set to 25 u, melted the middle of the stack at 5000 K, held it at 3200 K for 4.5 ps, cooled it to 1400 K in 9 ps and then to 100 K, and relaxed it. r²SCAN at 500 eV (PAW, Γ point, dipole correction) then relaxed it for up to 12 steps, towards 0.12 eV/Å. Atoms tagged 0 stayed where the potentials put them, and those tagged 2 moved as one body. The undoped stacks' and crystalline oxides' values were calculated beforehand in the DFT code, with the same PAW files. A threshold shift is the vacuum step of a blank, which is the same stack with a layer of HfO₂, less this stack's.", "check_against_measurements": "This method missed its check: for six elements, differences between mean shifts were 0.32 V off, where 0.25 was allowed and predicting no change gives 0.44. That supports a large change's direction, and not its size. The other quantities are unchecked. No measured shift was compared for Ce. Measured with Sc alone, in other stacks: −0.05 V for a whole film of its oxide, with fixed charge taken out (Adachi et al., ECS Transactions 11(4), 157, 2007).", "limits": "There is no silicon channel, gate metal or fixed charge, and the layer was put at the interface by hand. The potentials have no explicit long-range electrostatics. PET-MAD's energies favour large dipoles more than r²SCAN's do, so it probably exaggerates differences between layers. The slab's free faces can set its gap. The melt's height is fixed by an assumed volume for each oxide, which the added thickness mostly repeats.", "note": "This is one small glass. Its step scatters from glass to glass by 0.6 to 1.2 V, depending on the layer, so only the mean of many is a prediction. A state's shares are as the DFT code divides it among the atoms, and another division would give other shares.", "zero_of_the_shifts": "The blank only adds HfO₂ to HfO₂, which should shift nothing, yet its vacuum step lies 0.26 ± 0.05 V from that of the stack with no layer, for an unknown cause. So the zero of these shifts is unsure by about that much, and those from the blank were mostly more negative than the measured ones.", "threshold_shift_of_all_cells_V": {"mean": -0.376, "standard_error": 0.057, "cells": 125, "mean_from_the_stack_with_no_layer": -0.111}, "r2SCAN": {"vacuum_step_hafnia_less_silica_eV": -0.958, "slab_gap_eV": 1.041, "highest_filled_state_shares": {"O": 0.94, "Si": 0.0, "Hf": 0.06, "Ce": 0.01, "Sc": 0.0}, "lowest_empty_state_shares": {"O": 0.04, "Si": 0.0, "Hf": 0.0, "Ce": 0.96, "Sc": 0.0}, "threshold_shift_V": -0.049, "largest_force_left_eV_per_angstrom": 0.599, "dopants": {"Ce": {"effective_coordination_number": 5.28, "oxygen_bond_angstrom": 2.262, "share_of_its_oxygens_on_Si": 0.63, "share_of_its_oxygens_on_Hf": 0.41}, "Sc": {"effective_coordination_number": 4.23, "oxygen_bond_angstrom": 2.026, "share_of_its_oxygens_on_Si": 0.86, "share_of_its_oxygens_on_Hf": 0.0}}, "Si_O_Si_bridges": 35, "oxygens_on_one_Si": 25, "O_O_bonds": 0}, "structure_from_the_learned_potentials": {"cell_angstrom": [10.5, 10.5, 30.0], "elements": "O Si O Si O O O O O O Si O Si O O O O Si O Si O O O Si O O Si O O O O Si Si Si O O Si O Si O O O O O O O Si Si Si O Si O Si Si O Si O O O O Si O Si Si O O O O O O Si O O Hf O O Hf Hf Hf Hf O Hf O O Hf O Hf Hf Hf Hf O Hf O O O Hf O O Hf Hf O O O O O O O O O O O Hf Hf O O O O O Hf O Hf Hf O Hf Hf O O O Hf O O O O O O O Hf O O O O O O O Ce Sc O O O O Ce O Ce Ce O O Sc O O O O O O O Ce O Ce", "tags": "01110011101001001010010001100110000011100011000111010000011110111111101121121222211212222111122112211222212212121121222121121112222112111112121111111111111111111111111", "positions_angstrom": [[3.092, 1.121, 7.864], [5.072, 8.648, 14.864], [5.535, 5.835, 9.757], [7.178, 10.469, 10.916], [2.183, 6.984, 6.072], [3.866, 6.94, 8.113], [1.76, 2.402, 9.656], [10.092, 8.118, 10.322], [9.252, 8.132, 16.784], [9.058, 6.115, 8.782], [5.413, 0.588, 13.071], [5.565, 9.463, 7.705], [1.804, 0.98, 8.829], [0.169, 5.593, 10.639], [3.583, 2.873, 6.049], [0.832, 9.074, 6.711], [1.648, 2.58, 12.707], [8.568, 6.41, 7.271], [1.966, 10.208, 9.792], [7.041, 9.083, 8.267], [3.903, 4.361, 8.346], [0.262, 1.772, 15.024], [1.005, 6.893, 8.384], [4.42, 4.039, 6.832], [9.868, 6.897, 6.382], [2.819, 3.092, 14.914], [8.994, 2.487, 17.196], [9.535, 0.22, 5.703], [8.294, 2.97, 8.332], [5.094, 5.27, 17.567], [8.055, 9.899, 12.13], [8.001, 0.454, 6.235], [0.483, 0.132, 6.437], [3.167, 1.306, 6.258], [6.786, 10.088, 5.498], [8.024, 4.979, 6.648], [6.361, 1.877, 15.554], [7.228, 3.869, 10.478], [0.251, 8.261, 16.186], [7.524, 7.674, 7.513], [7.779, 2.079, 6.057], [0.487, 0.898, 7.884], [7.084, 9.156, 9.889], [0.182, 0.096, 12.203], [7.997, 10.326, 7.765], [5.934, 3.531, 7.039], [3.774, 6.914, 6.468], [0.766, 6.958, 13.464], [2.777, 1.977, 13.718], [5.772, 0.485, 11.495], [7.532, 3.424, 6.981], [5.863, 3.402, 15.574], [3.947, 5.738, 9.22], [5.308, 9.598, 6.108], [4.627, 8.132, 5.757], [0.841, 7.464, 6.86], [4.285, 0.281, 5.691], [1.748, 7.918, 12.638], [7.828, 1.268, 10.228], [1.143, 5.363, 13.311], [1.235, 0.548, 15.504], [4.343, 5.45, 6.004], [10.387, 6.704, 9.556], [6.814, 5.384, 10.542], [9.712, 2.901, 10.779], [4.892, 7.052, 14.891], [4.22, 1.678, 13.068], [2.977, 5.561, 10.447], [0.461, 3.218, 19.019], [1.712, 0.873, 5.626], [8.37, 2.764, 9.934], [2.142, 4.875, 16.974], [3.766, 3.074, 22.496], [4.004, 10.121, 17.201], [9.481, 3.844, 16.473], [8.966, 8.32, 24.45], [1.37, 8.265, 19.285], [10.263, 3.069, 24.078], [2.352, 8.322, 22.978], [5.015, 3.07, 24.08], [6.486, 10.07, 22.688], [6.734, 1.288, 19.242], [5.48, 10.324, 18.642], [9.015, 6.569, 22.493], [9.327, 9.991, 20.405], [8.966, 1.322, 24.45], [10.263, 6.569, 24.078], [10.264, 10.069, 24.079], [7.6, 1.32, 22.975], [1.394, 4.963, 19.139], [2.681, 8.337, 20.896], [4.002, 2.954, 20.38], [2.943, 2.8, 18.663], [9.015, 10.068, 22.493], [3.717, 8.323, 24.454], [6.601, 4.761, 18.949], [6.586, 1.242, 14.048], [3.716, 4.826, 24.454], [2.35, 4.823, 22.979], [4.114, 6.674, 20.48], [2.32, 0.534, 14.275], [0.907, 4.82, 24.501], [3.716, 1.323, 24.453], [8.966, 4.821, 24.451], [1.238, 6.572, 22.689], [10.392, 4.92, 20.702], [9.016, 3.07, 22.492], [6.16, 8.319, 24.498], [5.217, 8.27, 20.459], [6.488, 3.069, 22.69], [2.806, 6.614, 18.957], [5.014, 10.069, 24.079], [1.238, 1.29, 18.909], [5.239, 1.289, 20.684], [6.159, 1.319, 24.501], [0.177, 6.565, 18.883], [1.237, 3.07, 22.691], [1.238, 10.072, 22.69], [7.601, 4.82, 22.975], [2.635, 1.392, 20.803], [2.35, 1.321, 22.979], [9.141, 6.612, 20.349], [8.065, 10.232, 18.785], [7.6, 8.32, 22.975], [4.203, 9.993, 20.449], [5.196, 4.949, 20.344], [7.892, 1.374, 20.857], [3.766, 10.071, 22.495], [5.014, 6.569, 24.079], [6.486, 6.569, 22.688], [3.766, 6.573, 22.494], [7.677, 6.487, 18.741], [2.65, 4.709, 20.777], [0.908, 8.32, 24.502], [6.293, 9.143, 15.861], [0.333, 9.942, 18.985], [9.438, 3.142, 20.435], [7.847, 4.726, 20.717], [10.386, 1.322, 20.544], [0.908, 1.319, 24.502], [7.982, 8.328, 20.841], [6.159, 4.819, 24.5], [5.57, 2.921, 18.751], [0.774, 7.064, 15.14], [0.57, 4.093, 15.04], [8.613, 8.006, 11.791], [5.05, 1.174, 16.303], [9.506, 3.493, 13.581], [8.185, 3.0, 18.642], [10.121, 1.43, 17.561], [7.254, 8.499, 17.696], [7.456, 6.408, 11.49], [4.07, 3.413, 16.803], [1.442, 3.971, 10.998], [1.534, 8.192, 17.209], [7.717, 1.705, 16.455], [1.182, 9.222, 11.265], [5.163, 9.548, 13.508], [2.15, 0.778, 16.859], [10.433, 8.232, 20.729], [2.882, 10.023, 18.924], [9.726, 7.335, 13.129], [0.369, 9.695, 15.429], [3.633, 9.084, 15.55], [9.676, 1.624, 12.924], [4.66, 8.131, 17.7], [3.487, 6.82, 16.638]]}, "structure_after_r2SCAN": {"cell_angstrom": [10.5, 10.5, 30.0], "elements": "O Si O Si O O O O O O Si O Si O O O O Si O Si O O O Si O O Si O O O O Si Si Si O O Si O Si O O O O O O O Si Si Si O Si O Si Si O Si O O O O Si O Si Si O O O O O O Si O O Hf O O Hf Hf Hf Hf O Hf O O Hf O Hf Hf Hf Hf O Hf O O O Hf O O Hf Hf O O O O O O O O O O O Hf Hf O O O O O Hf O Hf Hf O Hf Hf O O O Hf O O O O O O O Hf O O O O O O O Ce Sc O O O O Ce O Ce Ce O O Sc O O O O O O O Ce O Ce", "tags": "01110011101001001010010001100110000011100011000111010000011110111111101121121222211212222111122112211222212212121121222121121112222112111112121111111111111111111111111", "positions_angstrom": [[3.092, 1.121, 7.864], [4.61, 8.172, 14.746], [5.522, 5.853, 9.781], [6.917, 10.529, 10.884], [2.183, 6.984, 6.072], [3.866, 6.94, 8.113], [1.763, 2.409, 9.649], [10.264, 7.995, 10.368], [8.869, 7.596, 16.693], [9.058, 6.115, 8.782], [5.028, 0.161, 13.053], [5.565, 9.463, 7.705], [1.804, 0.98, 8.829], [0.159, 5.369, 10.511], [3.583, 2.873, 6.049], [0.832, 9.074, 6.711], [1.343, 2.128, 12.588], [8.568, 6.41, 7.271], [1.906, 10.244, 9.855], [7.041, 9.083, 8.267], [3.903, 4.361, 8.346], [-0.158, 1.338, 14.934], [1.005, 6.893, 8.384], [4.42, 4.039, 6.832], [9.868, 6.897, 6.382], [2.383, 2.658, 14.89], [8.532, 1.993, 17.192], [9.535, 0.22, 5.703], [8.294, 2.97, 8.332], [4.629, 4.783, 17.559], [7.882, 10.139, 12.11], [8.001, 0.454, 6.235], [0.483, 0.132, 6.437], [3.167, 1.306, 6.258], [6.786, 10.088, 5.498], [8.024, 4.979, 6.648], [5.894, 1.389, 15.585], [7.391, 4.099, 10.498], [-0.128, 7.799, 16.134], [7.524, 7.674, 7.513], [7.779, 2.079, 6.057], [0.487, 0.898, 7.884], [7.063, 9.222, 9.876], [-0.122, -0.612, 12.23], [7.997, 10.326, 7.765], [5.934, 3.531, 7.039], [3.774, 6.914, 6.468], [0.575, 6.598, 13.414], [2.381, 1.547, 13.698], [5.458, 0.196, 11.49], [7.532, 3.424, 6.981], [5.436, 2.927, 15.605], [3.947, 5.738, 9.22], [5.308, 9.598, 6.108], [4.627, 8.132, 5.757], [0.841, 7.464, 6.86], [4.285, 0.281, 5.691], [1.632, 7.533, 12.656], [7.338, 1.44, 10.226], [0.944, 4.999, 13.246], [0.792, 0.111, 15.449], [4.343, 5.45, 6.004], [10.411, 6.602, 9.549], [6.888, 5.596, 10.511], [9.612, 2.588, 10.746], [4.365, 6.58, 14.763], [3.825, 1.244, 13.063], [2.952, 5.534, 10.432], [0.018, 2.723, 18.99], [1.712, 0.873, 5.626], [8.24, 2.776, 9.938], [1.681, 4.386, 16.942], [3.349, 2.56, 22.48], [3.519, 9.638, 17.178], [8.998, 3.344, 16.448], [8.549, 7.807, 24.435], [0.919, 7.771, 19.27], [9.846, 2.556, 24.063], [1.935, 7.808, 22.962], [4.598, 2.556, 24.065], [6.07, 9.556, 22.673], [6.29, 0.776, 19.216], [4.986, 9.862, 18.602], [8.598, 6.055, 22.477], [8.863, 9.478, 20.383], [8.549, 0.809, 24.435], [9.846, 6.055, 24.063], [9.847, 9.555, 24.064], [7.183, 0.806, 22.959], [0.95, 4.47, 19.145], [2.238, 7.834, 20.874], [3.575, 2.441, 20.373], [2.513, 2.289, 18.654], [8.598, 9.555, 22.478], [3.3, 7.809, 24.438], [6.159, 4.263, 18.942], [6.139, 0.752, 14.106], [3.3, 4.313, 24.439], [1.934, 4.309, 22.963], [3.666, 6.187, 20.459], [1.886, 0.097, 14.219], [0.49, 4.306, 24.485], [3.3, 0.809, 24.438], [8.55, 4.308, 24.436], [0.821, 6.058, 22.674], [9.971, 4.423, 20.686], [8.6, 2.556, 22.477], [5.743, 7.805, 24.483], [4.762, 7.779, 20.401], [6.071, 2.556, 22.674], [2.364, 6.117, 18.923], [4.597, 9.555, 24.064], [0.77, 0.785, 18.878], [4.82, 0.782, 20.674], [5.742, 0.806, 24.486], [-0.272, 6.068, 18.853], [0.821, 2.556, 22.676], [0.821, 9.558, 22.675], [7.184, 4.306, 22.96], [2.224, 0.872, 20.784], [1.933, 0.807, 22.963], [8.698, 6.111, 20.327], [7.583, 9.67, 18.752], [7.183, 7.807, 22.96], [3.75, 9.504, 20.424], [4.768, 4.481, 20.325], [7.468, 0.845, 20.821], [3.349, 9.557, 22.479], [4.597, 6.055, 24.063], [6.07, 6.056, 22.672], [3.35, 6.059, 22.479], [7.232, 5.993, 18.677], [2.224, 4.196, 20.755], [0.492, 7.806, 24.487], [5.89, 8.569, 15.722], [-0.144, 9.434, 18.958], [9.011, 2.638, 20.422], [7.422, 4.226, 20.683], [9.958, 0.816, 20.512], [0.492, 0.805, 24.487], [7.539, 7.807, 20.815], [5.742, 4.305, 24.485], [5.139, 2.436, 18.758], [0.507, 6.628, 15.109], [0.133, 3.711, 15.057], [8.832, 8.295, 11.827], [4.571, 0.697, 16.3], [9.284, 3.19, 13.545], [7.752, 2.496, 18.639], [9.668, 0.931, 17.512], [6.814, 7.972, 17.585], [7.544, 6.786, 11.241], [3.616, 2.936, 16.817], [1.487, 3.893, 11.083], [1.132, 7.752, 17.189], [7.225, 1.192, 16.52], [1.356, 9.014, 11.314], [4.723, 9.103, 13.4], [1.694, 0.317, 16.81], [9.99, 7.727, 20.712], [2.408, 9.52, 18.903], [9.561, 7.041, 13.086], [-0.046, 9.239, 15.388], [3.216, 8.655, 15.482], [9.588, 1.306, 12.697], [4.248, 7.655, 17.609], [3.018, 6.346, 16.573]]}, "run_times": ["melt and quench of 2 cells with the learned potential PET-MAD, 64 runs (167 atoms): 2,553 to 7,236 s each on 4 vCPUs (AMD EPYC, Intel Xeon).", "r²SCAN relaxation, 128 runs (167 atoms): 514 to 8,829 s each on 16 vCPUs (AMD EPYC, Intel Xeon).", "HSE06 single point, 4 runs (167 atoms): 463 to 1,348 s each on 16 vCPUs (AMD EPYC, Intel Xeon)."]}